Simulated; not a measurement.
{"formula": "Sc2ZrSn", "space_group": "P4/mmm", "property": "Mössbauer parameters", "of": {"nucleus": "119Sn"}, "method": {"name": "r²SCAN", "program": "dft", "known_error": "In our tests its isomer shifts missed 27 measured ones by 0.12 mm/s on average, and its splittings were typically a quarter off, and too large for tin(II)."}, "notes": ["The parameters are for atoms at rest. Velocities are for the γ ray of 23.87 keV. The splitting has the sign of eQVzz, for the excited level's tabulated quadrupole moment Q of −132 mb (Stone, IAEA, INDC(NDS)-0833, 2021).", "The hyperfine field rests on the calculated magnetic order, leaves out its orbital and dipolar parts, and isn't given as a value. At Sb in Pd₂MnSb it was 15% too large (Phys. Rev. C 13, OSTI 7362589).", "The isomer shift is against CaSnO₃ or SnO₂, from the density at the nucleus by a straight line that is fitted to the measured shifts of 27 sites. How well it ranks similar crystals hasn't been tested.", "Spin–orbit coupling is left out, which can move the gradients at and beside Sn. In our tests it moved some heavy elements' by next to nothing, and Bi's in Bi₂Se₃ by over half.", "The gradients are those of the magnetic state, whose order, uneven filling of the orbitals or slight distortion can give a site a gradient or an asymmetry that the structure's symmetry forbids.", "The remaining notes are on the crystal's structure and ground state.", "r²SCAN can give a metal moments that are too large, or that the real one lacks, and can choose the wrong order."], "values": {"sites": {"Sn": {"isomer_shift_mm_per_s": 1.52, "quadrupole_splitting_mm_per_s": -0.04, "Vzz_1e21_V_per_m2": 0.52, "asymmetry": 0, "Vzz_axis": "along c", "contact_hyperfine_field_T": null}}}, "structure": {"cell": {"a": 4.513, "c": 4.471}, "sites": [["Sc", "2e", 0, 0.5, 0.5], ["Zr", "1a", 0, 0, 0], ["Sn", "1c", 0.5, 0.5, 0]], "relaxed_in": "r²SCAN", "starting_structure": "a calculated one from the Alexandria database"}, "ground_state": {"method": "r²SCAN", "program": "dft", "energy_above_hull_meV_per_atom": 86, "magnetic_order": "ferromagnetic"}, "notes_on_the_results": {"notes": ["At Sn the calculation gives a contact hyperfine field of −19.1 T, counted as positive along the crystal's net spin moment.", "By Löwdin's projections, Sn's valence shell holds 1.37 s and 3.44 p electrons, of which the p orbital along the axis of Vzz holds 1.17 electrons, and the two across it 1.14 each on average. These counts move charge from anions to cations, so they compare only between sites with like neighbours, and to about 0.03 electron. In our tests an imbalance of under 0.2 electron followed the gradient poorly. In a few test crystals an s electron was worth about +3.6 mm/s of shift, and a p electron −0.4."]}, "run_times": {"this_property": ["r²SCAN single point with electric field gradients, 2 runs (4 atoms, spin-polarised): 43 s (4,312 k-points) and 80 s (11,016 k-points) on 16 vCPUs (AMD EPYC).", "r²SCAN single point (4 atoms, 2,304 k-points, spin-polarised): 1.7 min on 4 vCPUs (Intel Xeon).", "Together these used 40 vCPU-minutes."]}}